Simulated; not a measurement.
{"formula": "NaLa2InS5", "space_group": "Cmc2_1", "property": "Bader charges", "method": {"name": "r²SCAN, with Bader's analysis of the density", "program": "our DFT code", "known_error": "In our tests on over 100 crystals, our DFT code's and VASP's mean charges of an element differed by 0.01 e in the median, and by about 0.3 e at most, in perchlorates, where our DFT code's match a calculation with all the electrons."}, "notes": ["Sites are numbered by element in the order of the structure's list, and are given only where an element's atoms differ by 0.05 e or more.", "A Bader charge is not an oxidation state: in a salt it's usually smaller, and in an alloy it also counts how the atoms share the space.", "Our own script averages the atoms' charges, and gives any maximum of the density on a bond between two like atoms of a non-metal or metalloid to those atoms.", "The remaining notes are on the crystal's structure and ground state.", "The gap in r²SCAN is typically 20 to 30% too narrow, by our tests."], "structure": {"cell": {"a": 4.081, "b": 17.096, "c": 12.008}, "sites": [["Na", "4a", 0, 0.2102, 0], ["La", "4a", 0, 0.1194, 0.326], ["La", "4a", 0, 0.141, 0.7058], ["In", "4a", 0, 0.4508, 0.5532], ["S", "4a", 0, 0.0463, 0.9391], ["S", "4a", 0, 0.2889, 0.3365], ["S", "4a", 0, 0.3204, 0.6603], ["S", "4a", 0, 0.3686, 0.0083], ["S", "4a", 0, 0.492, 0.2394]], "relaxed_in": "r²SCAN", "starting_structure": "a calculated one from the Alexandria database"}, "values": {"mean_charges_e": {"Na": 0.85, "La": 1.95, "In": 1.33, "S": -1.22}, "charges_of_unlike_sites_e": {"S1": -1.02, "S2": -1.29, "S3": -1.26, "S4": -1.35, "S5": -1.15}, "mean_basin_volumes_Å3": {"Na": 8.6, "La": 21.2, "In": 16.9, "S": 28.3}}, "ground_state": {"method": "r²SCAN", "program": "our DFT code", "energy_above_hull_meV_per_atom": 38, "magnetic_order": "none"}, "run_times": {"this_property": ["Our DFT code, r²SCAN single point with Bader charges (18 atoms, 120 k-points): 69 s on 4 vCPUs (Intel Xeon)."]}}